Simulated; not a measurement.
{"formula": "Ca8SbAs5", "space_group": "I-4", "property": "relaxed structure and formation energy", "method": {"name": "r²SCAN+rVV10", "program": "dft"}, "notes": ["A learned potential took the relaxation's first steps, and DFT finished it. No distortion of lower symmetry was looked for, except any that an order of spins or orbitals brings, so the crystal may be unstable against one.", "The values with spin–orbit coupling rest on a further run, with no atom moved. All the others leave it out.", "The hull is built from a list of measured and predicted phases of these elements, in the same method. Most of those were relaxed by a learned potential and then loosely by DFT, which in a few left the potential's cell as it was.", "The states at the Fermi level are averaged over about 0.1 eV.", "A label such as Ca1 counts that element's sites, in the structure's order.", "The formation energy is relative to fcc Ca, rhombohedral Sb and grey As.", "Our list of phases has no other structure of this formula, so none was compared."], "structure": {"cell": {"a": 9.012, "c": 8.908}, "sites": [["Ca", "8g", 0.0696, 0.1851, 0.3104], ["Ca", "8g", 0.0748, 0.332, 0.9446], ["Sb", "2a", 0, 0, 0], ["As", "2c", 0, 0.5, 0.25], ["As", "8g", 0.129, 0.2516, 0.628]], "relaxed_in": "r²SCAN+rVV10", "before_relaxation": {"source": "a calculated one from the Alexandria database", "space_group": "I-4", "cell": {"a": 9.096, "c": 8.989}, "sites": [["Ca", "8g", 0.0686, 0.1859, 0.3109], ["Ca", "8g", 0.0743, 0.3312, 0.9439], ["Sb", "2a", 0, 0, 0], ["As", "2c", 0, 0.5, 0.25], ["As", "8g", 0.1288, 0.2518, 0.6278]]}}, "values": {"formation_energy_eV_per_atom": -1.304, "energy_above_hull_meV_per_atom": 50, "cohesive_energy_eV_per_atom": 3.86, "band_gap_eV": 0.0, "states_at_fermi_level_per_eV_per_atom": 0.68, "unenhanced_sommerfeld_coefficient_mJ_per_K2_per_mol_of_atoms": 1.59, "density_g_per_cm3": 3.75, "volume_Å3_per_atom": 25.84, "magnetic_order": "none", "formation_energy_with_spin_orbit_eV_per_atom": -1.308, "band_gap_with_spin_orbit_eV": 0.0, "states_at_fermi_level_with_spin_orbit_per_eV_per_atom": 0.62, "dimensions_of_bonding": 3, "is_polar": false, "nearest_neighbours_Å": {"Ca–As": 2.94, "Ca–Sb": 3.11}, "neighbours": {"Ca1": "5 As at 2.94 to 3.32 Å and 1 Sb at 3.29 Å", "Ca2": "5 As at 2.95 to 3.22 Å and 1 Sb at 3.11 Å", "Sb": "8 Ca (4 at 3.11 and 4 at 3.29 Å)", "As1": "8 Ca (4 at 2.96 and 4 at 3.19 Å)", "As2": "8 Ca at 2.94 to 3.32 Å"}, "shortest_distances_of_other_pairs_Å": {"Ca–Ca": 3.31}, "lowest_mixture_of_other_formulas": [{"formula": "Ca4As3", "space_group": "Pbam", "share_of_atoms": 0.833, "formation_energy_eV_per_atom": -1.383, "structure_is_from": "the Materials Project"}, {"formula": "Ca4Sb3", "space_group": "Pbam", "share_of_atoms": 0.167, "formation_energy_eV_per_atom": -1.21, "structure_is_by_analogy": true}], "energy_above_that_mixture_meV_per_atom": 50}, "notes_on_the_results": {"notes": ["Through its 5 As, Ca1 shares faces with 2 Ca, edges with 8 Ca, and corners with 13 Ca (Ca–As–Ca 95 to 163°). Through its 5 As, Ca2 shares faces with 3 Ca, edges with 5 Ca, and corners with 16 Ca (Ca–As–Ca 91 to 163°). That count leaves out Sb.", "No moments survive from a start with parallel spins.", "Its Fermi level lies about 0.7 eV below a gap of about 1.7 eV, with 2 holes between them for every 14 atoms."], "on_the_method": {"known_error": "On compounds with a large volume per atom in our tests, it missed measured formation enthalpies by 0.06 eV per atom and volumes by 1.7% on average. Its competing phases and elements may have used any of our builds. Put on one zero, their energies agreed within 0.13 meV per atom in nine of ten, but about one magnetic run in fifty ended in another state."}}, "run_times": {"relaxation_and_ground_state": ["The learned potential PET-MAD, first guess at the structure, which DFT may not use (14 atoms): 11 s on 4 vCPUs (Intel Xeon).", "r²SCAN+rVV10 single point, 2 runs (14 atoms): 20 s (3×3×3 k-mesh, spin-polarised) and 22 s (96 k-points, light settings) on 4 vCPUs (Intel Xeon).", "r²SCAN+rVV10 single point, 2 runs (14 atoms): 11 s (96 k-points, spin-polarised, light settings) and 24 s (256 k-points) on 16 vCPUs (AMD EPYC).", "r²SCAN+rVV10 relaxation (14 atoms, 96 k-points, 4 steps): 11 s on 16 vCPUs (AMD EPYC).", "r²SCAN+rVV10 single point with band energies (14 atoms, 108 k-points, bands at 87 k-points): 17 s on 16 vCPUs (AMD EPYC).", "r²SCAN+rVV10 single point with density of states (14 atoms, 4×4×4 k-mesh, 8×8×8 k-mesh for the density of states): 29 s on 16 vCPUs (AMD EPYC).", "r²SCAN+rVV10+SOC single point with density of states (14 atoms, 4×4×4 k-mesh, 8×8×8 k-mesh for the density of states): 74 s on 16 vCPUs (Intel Xeon).", "Together these used 48 vCPU-minutes."]}}